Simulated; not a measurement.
{"material": "amorphous SiO₂/largely crystalline HfO₂ with an oxide layer of 50% Y and 50% Zr", "family": "dipole layers between amorphous silica and largely crystalline hafnia", "design": {"dopant": "Y", "codopant": "Zr", "share": 50}, "added_cations_1e14_per_cm2": {"Y": 3.63, "Zr": 3.63}, "method": "Learned potentials made this structure. NEP89 quenched the two films, and PET-MAD relaxed them, and then, with every mass set to 25 u, melted the middle of the stack at 5000 K, held it at 3200 K for 4.5 ps, cooled it to 1400 K in 9 ps and then to 100 K, and relaxed it. r²SCAN at 500 eV (PAW, Γ point, dipole correction) then relaxed it for up to 12 steps, towards 0.12 eV/Å. Atoms tagged 0 stayed where the potentials put them, and those tagged 2 moved as one body. The undoped stacks' and crystalline oxides' values were calculated beforehand in the DFT code, with the same PAW files. A threshold shift is the vacuum step of a blank, which is the same stack with a layer of HfO₂, less this stack's.", "check_against_measurements": "This method missed its check: for six elements, differences between mean shifts were 0.32 V off, where 0.25 was allowed and predicting no change gives 0.44. That supports a large change's direction, and not its size. The other quantities are unchecked. Measured with Y alone, in other stacks: −0.14 V for 0.1 nm of its oxide, and −0.22 V for 0.7 nm (Zheng et al., IEEE Transactions on Electron Devices, 2022). No measured shift was compared for Zr.", "limits": "There is no silicon channel, gate metal or fixed charge, and the layer was put at the interface by hand. The potentials have no explicit long-range electrostatics. PET-MAD's energies favour large dipoles more than r²SCAN's do, so it probably exaggerates differences between layers. The slab's free faces can set its gap. The melt's height is fixed by an assumed volume for each oxide, which the added thickness mostly repeats.", "note": "This is one small glass. Its step scatters from glass to glass by 0.6 to 1.2 V, depending on the layer, so only the mean of many is a prediction. A state's shares are as the DFT code divides it among the atoms, and another division would give other shares.", "zero_of_the_shifts": "The blank only adds HfO₂ to HfO₂, which should shift nothing, yet its vacuum step lies 0.26 ± 0.05 V from that of the stack with no layer, for an unknown cause. So the zero of these shifts is unsure by about that much, and those from the blank were mostly more negative than the measured ones.", "threshold_shift_of_all_cells_V": {"mean": -0.286, "standard_error": 0.068, "cells": 128, "mean_from_the_stack_with_no_layer": -0.021}, "r2SCAN": {"vacuum_step_hafnia_less_silica_eV": -0.455, "slab_gap_eV": 3.469, "highest_filled_state_shares": {"O": 0.95, "Si": 0.0, "Hf": 0.05, "Y": 0.0, "Zr": 0.0}, "lowest_empty_state_shares": {"O": 0.37, "Si": 0.01, "Hf": 0.05, "Y": 0.07, "Zr": 0.49}, "threshold_shift_V": -1.469, "largest_force_left_eV_per_angstrom": 0.114, "dopants": {"Y": {"effective_coordination_number": 5.08, "oxygen_bond_angstrom": 2.264, "share_of_its_oxygens_on_Si": 0.4, "share_of_its_oxygens_on_Hf": 0.55}, "Zr": {"effective_coordination_number": 5.16, "oxygen_bond_angstrom": 2.082, "share_of_its_oxygens_on_Si": 0.27, "share_of_its_oxygens_on_Hf": 0.73}}, "Si_O_Si_bridges": 41, "oxygens_on_one_Si": 14, "O_O_bonds": 0}, "structure_from_the_learned_potentials": {"cell_angstrom": [10.5, 10.5, 29.0], "elements": "O O O O O Si O Si O O O O Si O Si O Si O Si O O O O Si O Si Si Si O Si O O O Si O Si Si O Si Si O O Si O O Si O Si O O O O O O O Si Si O O O O Si O O O O O O Si O O Si O O O O Hf O Hf Hf Hf Hf O O O O O O O Hf O O O O O O Hf O Hf Hf O O O O O O Hf O O O O Hf O Hf O O O Hf O Hf O O O O Hf O O O O O Hf Hf Hf O O Hf Hf O O Hf O Hf Hf Hf Y Zr Zr O O O O O O Y O Y O O O Zr Y O O O Zr O", "tags": "1110100010101001100111111110100100011111110100100011001110100000010000101121112222212122212111212212111121221121212122222211221222121111121121121111111111111111111111", "positions_angstrom": [[4.126, 1.83, 10.213], [2.477, 7.761, 9.85], [8.701, 6.578, 11.891], [7.817, 4.798, 7.898], [0.398, 4.712, 11.791], [1.522, 1.25, 6.147], [5.402, 3.393, 7.641], [4.64, 0.647, 6.278], [4.962, 7.404, 13.784], [2.52, 8.545, 5.327], [4.168, 4.38, 9.758], [1.077, 5.396, 6.628], [4.383, 0.511, 9.339], [9.558, 6.74, 7.859], [8.636, 4.002, 6.742], [9.438, 0.871, 9.083], [2.057, 7.698, 11.399], [3.071, 0.876, 6.033], [10.462, 2.067, 8.501], [8.935, 8.862, 10.17], [0.386, 9.687, 13.922], [6.854, 8.373, 11.65], [0.227, 7.718, 15.575], [10.209, 6.086, 12.314], [8.984, 2.896, 11.669], [0.989, 10.35, 12.546], [6.39, 9.934, 11.411], [1.106, 8.886, 6.045], [2.154, 9.217, 12.121], [4.436, 5.568, 5.646], [0.708, 10.421, 5.585], [0.463, 2.842, 9.828], [4.964, 9.688, 5.645], [10.241, 6.297, 6.44], [1.336, 2.779, 5.542], [6.701, 5.59, 16.127], [4.496, 3.257, 10.941], [5.896, 10.338, 12.883], [9.82, 8.894, 14.856], [9.16, 10.46, 10.383], [2.918, 6.77, 12.375], [9.416, 4.908, 9.847], [2.011, 4.146, 6.174], [10.36, 0.046, 11.441], [1.316, 8.785, 7.671], [4.153, 4.334, 8.126], [1.731, 1.216, 12.806], [5.995, 3.208, 6.117], [0.04, 7.7, 5.662], [4.352, 5.691, 7.267], [0.512, 7.329, 11.636], [3.808, 8.379, 16.291], [7.597, 3.036, 6.011], [9.241, 5.176, 5.773], [2.978, 10.222, 9.22], [10.022, 3.744, 10.819], [8.085, 7.64, 10.842], [9.753, 3.099, 7.483], [7.564, 6.787, 9.587], [5.626, 4.54, 5.252], [3.855, 8.33, 7.566], [4.02, 8.399, 5.936], [4.667, 7.1, 5.2], [5.421, 1.825, 5.513], [1.115, 1.322, 7.692], [5.396, 10.04, 10.177], [2.792, 3.655, 7.527], [5.012, 0.698, 7.863], [2.661, 8.774, 8.589], [3.067, 4.83, 5.132], [5.186, 2.249, 14.602], [8.626, 5.834, 8.828], [8.894, 6.656, 17.328], [9.362, 9.584, 16.274], [2.323, 2.155, 23.866], [9.097, 1.574, 17.535], [5.666, 8.534, 17.521], [5.901, 5.674, 20.231], [7.573, 8.552, 23.439], [2.321, 5.966, 22.344], [0.573, 8.553, 23.442], [0.573, 3.302, 23.442], [7.573, 7.079, 22.052], [9.608, 9.288, 19.079], [0.572, 9.804, 21.857], [3.233, 4.483, 17.513], [0.573, 1.831, 22.052], [5.824, 7.407, 23.866], [0.573, 4.554, 21.859], [4.182, 4.952, 19.544], [9.321, 9.846, 23.813], [2.413, 0.832, 20.109], [3.682, 1.71, 17.307], [8.982, 4.227, 18.936], [9.322, 2.155, 23.865], [8.997, 0.874, 20.28], [4.073, 8.552, 23.443], [7.572, 1.83, 22.051], [7.725, 9.912, 19.784], [5.822, 5.966, 22.344], [4.711, 3.092, 19.253], [4.318, 9.923, 18.287], [5.968, 0.53, 20.243], [6.726, 2.362, 16.844], [2.322, 7.406, 23.868], [0.815, 6.116, 17.801], [5.822, 0.717, 22.341], [9.322, 7.405, 23.867], [9.474, 6.275, 20.201], [10.458, 3.838, 16.377], [4.07, 4.552, 21.86], [0.444, 4.94, 19.655], [7.572, 9.803, 21.856], [10.01, 5.731, 15.817], [4.071, 9.802, 21.858], [6.938, 10.125, 17.966], [2.32, 9.847, 23.816], [2.322, 0.717, 22.342], [0.573, 7.08, 22.053], [9.323, 0.717, 22.34], [5.822, 2.156, 23.866], [5.822, 4.598, 23.818], [1.286, 0.997, 17.179], [8.1, 4.872, 15.568], [7.572, 3.302, 23.442], [4.073, 1.83, 22.053], [8.52, 8.414, 14.059], [4.072, 7.078, 22.055], [7.57, 4.553, 21.859], [2.32, 4.597, 23.819], [8.492, 3.4, 17.262], [9.323, 5.966, 22.343], [10.234, 8.139, 17.683], [1.012, 3.145, 18.917], [3.094, 0.017, 14.887], [2.882, 10.226, 16.898], [4.259, 1.164, 19.475], [9.322, 4.595, 23.815], [4.44, 6.757, 18.264], [7.79, 0.551, 16.325], [5.823, 9.848, 23.815], [1.75, 2.972, 17.055], [4.924, 3.084, 16.406], [4.073, 3.301, 23.443], [3.012, 8.291, 14.212], [7.663, 5.998, 19.313], [6.493, 8.574, 14.141], [1.7, 8.666, 17.684], [2.806, 3.208, 15.171], [10.216, 5.884, 13.892], [5.41, 4.885, 15.388], [6.708, 4.942, 17.642], [7.721, 0.392, 11.133], [0.343, 0.848, 19.276], [6.99, 7.91, 19.06], [7.352, 2.109, 12.787], [6.193, 9.705, 15.698], [8.17, 1.213, 14.55], [3.57, 3.428, 12.327], [2.774, 6.72, 17.178], [3.851, 5.264, 13.724], [2.319, 5.616, 20.098], [2.614, 6.27, 15.211], [6.55, 7.192, 16.019], [3.34, 1.842, 13.843], [5.97, 3.236, 11.539]]}, "structure_after_r2SCAN": {"cell_angstrom": [10.5, 10.5, 29.0], "elements": "O O O O O Si O Si O O O O Si O Si O Si O Si O O O O Si O Si Si Si O Si O O O Si O Si Si O Si Si O O Si O O Si O Si O O O O O O O Si Si O O O O Si O O O O O O Si O O Si O O O O Hf O Hf Hf Hf Hf O O O O O O O Hf O O O O O O Hf O Hf Hf O O O O O O Hf O O O O Hf O Hf O O O Hf O Hf O O O O Hf O O O O O Hf Hf Hf O O Hf Hf O O Hf O Hf Hf Hf Y Zr Zr O O O O O O Y O Y O O O Zr Y O O O Zr O", "tags": "1110100010101001100111111110100100011111110100100011001110100000010000101121112222212122212111212212111121221121212122222211221222121111121121121111111111111111111111", "positions_angstrom": [[4.062, 1.936, 10.146], [2.575, 7.787, 9.856], [8.924, 6.702, 11.921], [7.817, 4.798, 7.898], [0.58, 4.899, 11.677], [1.522, 1.25, 6.147], [5.402, 3.393, 7.641], [4.64, 0.647, 6.278], [5.382, 7.777, 13.784], [2.52, 8.545, 5.327], [4.223, 4.482, 9.724], [1.077, 5.396, 6.628], [4.385, 0.574, 9.35], [9.558, 6.74, 7.859], [8.636, 4.002, 6.742], [9.458, 0.882, 9.041], [2.267, 7.93, 11.429], [3.071, 0.876, 6.033], [10.462, 2.067, 8.501], [9.173, 8.919, 10.214], [0.715, 10.226, 13.833], [7.047, 8.531, 11.629], [0.691, 8.247, 15.456], [10.466, 6.269, 12.301], [9.16, 3.08, 11.75], [1.309, 10.72, 12.401], [6.535, 10.076, 11.387], [1.106, 8.886, 6.045], [2.392, 9.491, 12.024], [4.436, 5.568, 5.646], [0.708, 10.421, 5.585], [0.498, 2.88, 9.798], [4.964, 9.688, 5.645], [10.241, 6.297, 6.44], [1.336, 2.779, 5.542], [7.216, 6.104, 16.119], [4.626, 3.335, 10.836], [6.08, 10.549, 12.856], [10.207, 9.379, 14.76], [9.333, 10.526, 10.398], [3.236, 7.126, 12.406], [9.463, 4.941, 9.817], [2.011, 4.146, 6.174], [10.619, 0.284, 11.326], [1.316, 8.785, 7.671], [4.153, 4.334, 8.126], [2.153, 1.546, 12.595], [5.995, 3.208, 6.117], [0.04, 7.7, 5.662], [4.352, 5.691, 7.267], [0.738, 7.548, 11.679], [4.316, 8.931, 16.203], [7.597, 3.036, 6.011], [9.241, 5.176, 5.773], [3.009, 10.23, 9.212], [10.16, 3.864, 10.807], [8.261, 7.731, 10.861], [9.753, 3.099, 7.483], [7.666, 6.851, 9.648], [5.626, 4.54, 5.252], [3.855, 8.33, 7.566], [4.02, 8.399, 5.936], [4.667, 7.1, 5.2], [5.421, 1.825, 5.513], [1.115, 1.322, 7.692], [5.464, 10.194, 10.217], [2.792, 3.655, 7.527], [5.012, 0.698, 7.863], [2.661, 8.774, 8.589], [3.067, 4.83, 5.132], [5.576, 2.731, 14.424], [8.626, 5.834, 8.828], [9.403, 7.254, 17.288], [9.793, 10.076, 16.191], [2.997, 3.109, 23.691], [9.634, 2.14, 17.347], [6.224, 9.129, 17.501], [6.516, 6.48, 20.1], [8.247, 9.507, 23.264], [2.995, 6.92, 22.169], [1.246, 9.508, 23.267], [1.247, 4.256, 23.266], [8.247, 8.034, 21.876], [10.224, 10.01, 18.97], [1.246, 10.758, 21.682], [3.801, 5.073, 17.371], [1.247, 2.785, 21.877], [6.498, 8.362, 23.69], [1.247, 5.508, 21.684], [4.855, 5.638, 19.424], [9.994, 10.801, 23.638], [3.078, 1.65, 20.002], [4.282, 2.243, 17.202], [9.583, 4.89, 18.896], [9.996, 3.109, 23.69], [9.64, 1.704, 20.096], [4.747, 9.506, 23.268], [8.246, 2.784, 21.876], [8.368, 10.708, 19.637], [6.496, 6.92, 22.168], [5.341, 3.762, 19.066], [4.849, 10.481, 18.248], [6.667, 1.396, 20.083], [7.296, 2.969, 16.59], [2.996, 8.36, 23.693], [1.334, 6.713, 17.662], [6.495, 1.671, 22.166], [9.996, 8.36, 23.692], [10.16, 7.077, 20.008], [10.988, 4.39, 16.376], [4.744, 5.506, 21.685], [1.076, 5.636, 19.533], [8.246, 10.757, 21.681], [10.54, 6.279, 15.797], [4.744, 10.756, 21.683], [7.437, 10.824, 17.874], [2.994, 10.802, 23.641], [2.996, 1.671, 22.167], [1.247, 8.034, 21.878], [9.996, 1.672, 22.165], [6.496, 3.111, 23.691], [6.496, 5.552, 23.643], [1.876, 1.602, 17.14], [8.634, 5.424, 15.588], [8.246, 4.256, 23.267], [4.746, 2.784, 21.878], [8.938, 8.766, 13.991], [4.746, 8.033, 21.88], [8.244, 5.507, 21.684], [2.993, 5.551, 23.644], [9.051, 3.975, 17.261], [9.997, 6.921, 22.168], [10.735, 8.74, 17.619], [1.602, 3.807, 18.857], [3.49, 0.509, 14.816], [3.418, 10.76, 16.835], [4.907, 1.825, 19.312], [9.996, 5.55, 23.64], [5.047, 7.377, 18.146], [8.285, 1.102, 16.205], [6.497, 10.802, 23.64], [2.301, 3.584, 17.01], [5.455, 3.598, 16.256], [4.746, 4.256, 23.268], [3.479, 8.772, 14.129], [8.311, 6.663, 19.218], [6.921, 8.966, 14.184], [2.212, 9.247, 17.6], [3.229, 3.754, 15.062], [10.676, 6.139, 13.865], [5.961, 5.394, 15.318], [7.236, 5.516, 17.648], [7.9, 0.473, 11.111], [1.029, 1.427, 19.238], [7.641, 8.618, 18.95], [7.471, 2.278, 12.737], [6.655, 10.197, 15.677], [8.516, 1.293, 14.304], [3.901, 3.762, 12.266], [3.318, 7.297, 17.136], [4.252, 5.701, 13.73], [2.97, 6.383, 19.851], [3.074, 6.808, 15.187], [7.046, 7.702, 15.994], [3.638, 2.293, 13.776], [6.149, 3.126, 11.219]]}, "run_times": ["melt and quench of 2 cells with the learned potential PET-MAD, 64 runs (166 atoms): 2,063 to 6,118 s each on 4 vCPUs (AMD EPYC, Intel Xeon).", "r²SCAN relaxation, 128 runs (166 atoms): 125 to 1,102 s each on 16 vCPUs (AMD EPYC, Intel Xeon).", "HSE06 single point, 4 runs (166 atoms): 423 to 1,475 s each on 16 vCPUs (AMD EPYC, Intel Xeon)."]}